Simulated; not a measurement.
{"formula": "HfTaMn2", "space_group": "P4/mmm", "property": "surface energy and work function", "of": {"face": "(1 0 0)", "terminations": ["2 Mn, with HfTa at 1.54 Å beneath it as cut", "HfTa, with 2 Mn at 1.54 Å beneath it as cut"]}, "method": {"name": "r²SCAN on a slab", "program": "dft"}, "notes": ["The slab's two sides differ, so its energy and stress are their means, and any pair of numbers is in the order of the terminations.", "The slab is bare and stoichiometric. A learned potential (PET-OMat) chose its cut and starting positions, from which r²SCAN relaxed it, with its middle held.", "The values leave out spin–orbit coupling.", "The remaining notes are on the crystal's structure and ground state.", "r²SCAN can give a metal moments that are too large, or that the real one lacks, and can choose the wrong order."], "caution": "Some of these results are doubtful; see the notes after them.", "structure": {"cell": {"a": 3.089, "c": 6.212}, "sites": [["Hf", "1a", 0, 0, 0], ["Ta", "1b", 0, 0, 0.5], ["Mn", "2h", 0.5, 0.5, 0.262]], "relaxed_in": "r²SCAN", "starting_structure": "a calculated one from the Alexandria database", "slab": {"atoms": 16, "thickness_A": 12.4, "surface_cell": {"a": 3.09, "b": 6.21, "gamma": 90.0}}}, "values": {"mean_surface_energy_J_per_m2": null, "work_function_eV": null}, "ground_state": {"method": "r²SCAN", "program": "dft", "energy_above_hull_meV_per_atom": 100, "magnetic_order": "ferromagnetic"}, "notes_on_the_results": {"notes": ["The slab, or the cell that it's set against, may not have kept the crystal's state of spins and orbitals. So its figures are unreliable, and none is given as a value.", "The cut breaks 20.8 Hf–Mn (2.72 Å), 20.8 Ta–Mn (2.64 Å), 10.4 Mn–Mn (3.09 Å), 5.2 Hf–Hf (3.09 Å) and 5.2 Ta–Ta (3.09 Å) bonds per nm², for the two new faces together."], "on_the_method": {"known_error": "None applies, since it gives no value."}}, "run_times": {"this_property": ["The learned potential PET-OMat, first guess at the structure, which DFT may not use (4 atoms): 5 s on 4 vCPUs (AMD EPYC).", "The learned potential PET-OMat, screening and relaxations of candidate slabs, 3 runs (at most 96 atoms): from 22 s (1 face) to 71 s (14 faces) on 16 vCPUs (Intel Xeon), summing to 2.1 min.", "r²SCAN relaxation in a fixed cell, 5 runs (spin-polarised, cell with vacuum): from 40 s (8 atoms, 144 k-points, 5 steps) to 4.9 min (32 atoms, 36 k-points, 8 steps) on 16 vCPUs (Intel Xeon), summing to 14 min.", "r²SCAN single point, 4 runs (spin-polarised): from 61 s (4 atoms, 3,564 k-points) to 3.1 min (4 atoms, 3,456 k-points) on 4 vCPUs (Intel Xeon), summing to 7.6 min.", "r²SCAN single point, 6 runs (spin-polarised): from 41 s (8 atoms, 1,728 k-points) to 4.8 min (32 atoms, 72 k-points, cell with vacuum) on 16 vCPUs, summing to 12 min.", "Together these used 7.9 vCPU-hours.", "These runs were for 5 cuts of its faces together."]}}